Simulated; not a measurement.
{"formula": "LaAgOTe", "space_group": "P4/nmm", "property": "point defect", "of": {"defect": "V on La's site"}, "method": {"name": "DD-RSH-CAM supercell at one k-point, with the atoms held where r²SCAN left them after a search in PBEsol, and corrected for its size", "program": "VASP 6.6.1, with our DFT code for the band gap and the permittivities, and pydefect 0.10.1 for the correction", "known_error": "Only four levels of V to Ni in semiconductors were checked, which were 0.5 eV from measured ones on average and up to 1.2."}, "notes": ["Charges from +3 to −2 were calculated, in a supercell of 48 atoms whose images lie 9.5 Å apart. There, at one mean-value k-point, away from Γ, VASP relaxed 28 defect structures with PBEsol, and then, with r²SCAN, the best at each charge that the defect held. A relaxation stops, often at its first step in the second functional, once it is predicted to gain under 4 meV more in the first or 8 meV in the second, and that gain is counted. One that runs out of steps may have up to 50 meV left. The size correction (after Kumagai and Oba) uses a static permittivity of 17 to 21 by axis.", "The remaining notes are on the crystal's structure and ground state.", "r²SCAN puts Cu's and Ag's filled d levels too high, so such a compound's gap is typically 0.6 to 1.1 eV too narrow, and can close.", "With spin–orbit coupling a gap in r²SCAN is usually too narrow, so it needn't be nearer the real one than the gap without."], "caution": "Some of these results are doubtful; see the notes after them.", "structure": {"origin_choice": 2, "cell": {"a": 4.236, "c": 9.983}, "sites": [["Ag", "2a", 0.75, 0.25, 0], ["La", "2c", 0.25, 0.25, 0.3838], ["O", "2b", 0.75, 0.25, 0.5], ["Te", "2c", 0.25, 0.25, 0.802]], "relaxed_in": "r²SCAN", "starting_structure": "a calculated one, made by putting other elements into a structure from the Materials Project or the Crystallography Open Database and relaxing it with the learned potential PET-OMat"}, "values": {"stable_charges": null, "transition_levels": null}, "ground_state": {"method": "r²SCAN", "program": "our DFT code", "energy_above_hull_meV_per_atom": 0, "magnetic_order": "none"}, "notes_on_the_results": {"notes": ["VASP then ran DD-RSH-CAM on four of the defect's structures and on the perfect cell, with the atoms held. Those are the states that were stable in r²SCAN or might become so, with any other spin that lay lowest in PBEsol but that neither of the two could hold, and the hybrid hasn't tested any other charge. The valence-band top is the perfect cell's highest level, moved by r²SCAN's step from its k-point to the true top, and the gap of 2.7 eV is DD-RSH-CAM's by our DFT code. These values leave out spin–orbit coupling, which narrows the ground state's gap by 0.23 eV. DD-RSH-CAM's share of exact exchange falls from 100% at short range to 13% at long range, which is the inverse of the crystal's electronic permittivity, and is half way between at 0.4 Å.", "Its levels in DD-RSH-CAM aren't settled, since at a charge of −2 a carrier has a wide orbital, which in so small a cell gains up to 0.2 eV too much by exchange with itself.", "Counting from the valence-band top, the study from r²SCAN's energies, in HSE06's gap of 2.4 eV, has (0/−1) at 0.90 eV; (−1/−2) at 2.04 eV. That puts (0/−1) 1.49 eV and (−1/−2) 0.36 eV below HSE06's conduction-band bottom.", "These further numbers aren't settled. A state at a charge of +2 isn't counted, since some of the charge is in a band. If it is counted, then by DD-RSH-CAM's own states, at +2, 0, −1 and −2, (+2/0) lies 0.02 eV above the valence-band top, (0/−1) lies 1.27 eV below the conduction-band bottom and (−1/−2) lies 0.13 eV below the conduction-band bottom. The energy of so spread an electron depends on the cell. At its one k-point, the perfect crystal's lowest empty level lies 0.15 eV above the conduction-band bottom, and the electron gains up to 0.24 eV by exchange with itself. The energy of so spread a hole depends on the cell. At its one k-point, the perfect crystal's highest filled level lies 0.13 eV below the valence-band top, and the hole gains up to 0.24 eV by exchange with itself."]}, "run_times": {"this_property": ["Our DFT code, r²SCAN DFPT permittivity and Born charges with their ground state (8 atoms, 100 k-points, further k-points of its own for the field's response): 22 s on 16 vCPUs (AMD EPYC).", "Our DFT code, RPA@r²SCAN dielectric matrix at one q-point with its ground state (8 atoms, 4 k-points, 747 empty bands, 150 eV screening cutoff): 24 s on 16 vCPUs (Intel Xeon).", "Our DFT code, DD-RSH-CAM single point (8 atoms, 64 k-points): 52 s on 16 vCPUs (Intel Xeon).", "Our DFT code, DD-RSH-CAM's screened stand-in single point with band energies (8 atoms, 64 k-points, bands at 2 k-points): 88 s on 16 vCPUs (Intel Xeon).", "Our DFT code, r²SCAN single point (8 atoms, 64 k-points): 4 s on 4 vCPUs (AMD EPYC).", "Our DFT code, HSE06 single point with band energies (8 atoms, 64 k-points, bands at 2 k-points): 66 s on 16 vCPUs (Intel Xeon).", "Our DFT code, r²SCAN single point with band energies (8 atoms, 147 k-points, bands at 4 k-points): 6 s on 4 vCPUs (AMD EPYC).", "Our DFT code, r²SCAN DFPT Γ-point phonons, permittivity and Born charges with their ground state (8 atoms, 100 k-points, further k-points of its own for the field's response): 32 s on 16 vCPUs (AMD EPYC).", "pydefect, finite-size charge corrections, 30 runs: 2 to 5 s each on 4 vCPUs, summing to 85 s.", "Its runs, timed or not, include those on the perfect crystal, and the semilocal search for the defect's structures."]}}